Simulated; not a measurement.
{"formula": "SrMgCu", "space_group": "C2/m", "property": "relaxed structure and formation energy", "method": {"name": "r²SCAN", "program": "dft", "known_error": "On alloys and other crystals with few anions or none in our tests, it missed measured formation enthalpies by 0.05 eV per atom and volumes by 1.5% on average. Its competing phases and elements may have used any of our builds. Put on one zero, their energies agreed within 0.13 meV per atom in nine of ten, but about one magnetic run in fifty ended in another state."}, "notes": ["A learned potential took the relaxation's first steps, and DFT finished it. No distortion of lower symmetry was looked for, except any that an order of spins or orbitals brings, so the crystal may be unstable against one.", "The hull is built from a list of measured and predicted phases of these elements, in the same method. Most of those were relaxed by a learned potential and then loosely by DFT, which in a few left the potential's cell as it was.", "In our tests the cohesive energies of 22 transition metals missed by 0.4 eV per atom on average, and a compound carries its elements' errors in proportion.", "The states at the Fermi level are averaged over about 0.1 eV.", "The formation energy is relative to fcc Sr (ferromagnetic in r²SCAN, unlike the real metal; the moments lower that metal by about 8 meV per Sr atom), hcp Mg and fcc Cu."], "structure": {"cell": {"a": 13.425, "b": 4.262, "c": 5.831, "beta": 102.73}, "sites": [["Sr", "4i", 0.1267, 0, 0.3131], ["Mg", "4i", 0.4032, 0, 0.2081], ["Cu", "4i", 0.2258, 0, 0.8895]], "relaxed_in": "r²SCAN", "before_relaxation": {"source": "a calculated one from the Alexandria database", "space_group": "C2/m", "cell": {"a": 13.703, "b": 4.185, "c": 5.884, "beta": 103.96}, "sites": [["Sr", "4i", 0.1267, 0, 0.3093], ["Mg", "4i", 0.4062, 0, 0.2155], ["Cu", "4i", 0.2267, 0, 0.883]]}}, "values": {"formation_energy_eV_per_atom": -0.058, "energy_above_hull_meV_per_atom": 42, "cohesive_energy_eV_per_atom": 2.52, "band_gap_eV": 0.0, "states_at_fermi_level_per_eV_per_atom": 0.66, "unenhanced_sommerfeld_coefficient_mJ_per_K2_per_mol_of_atoms": 1.55, "density_g_per_cm3": 3.58, "volume_Å3_per_atom": 27.12, "magnetic_order": "none", "dimensions_of_bonding": 3, "is_polar": false, "nearest_neighbours_Å": {"Cu–Cu": 2.5, "Mg–Cu": 2.68, "Sr–Cu": 3.05}, "neighbours": {"Sr": "4 Cu (1 at 3.05, 2 at 3.30 and 1 at 3.33 Å) and 6 Mg (2 at 3.60, 2 at 3.62 and 2 at 3.66 Å)", "Mg": "3 Cu (1 at 2.68 and 2 at 2.73 Å) and 6 Sr (2 at 3.60, 2 at 3.62 and 2 at 3.66 Å)", "Cu": "2 Cu at 2.50 Å, 3 Mg (1 at 2.68 and 2 at 2.73 Å) and 4 Sr (1 at 3.05, 2 at 3.30 and 1 at 3.33 Å)"}, "shortest_distances_of_other_pairs_Å": {"Mg–Mg": 3.8}, "lowest_mixture_of_other_formulas": [{"formula": "SrCu", "space_group": "P6_3/mmc", "share_of_atoms": 0.4, "formation_energy_eV_per_atom": -0.076, "structure_is_from": "the Materials Project"}, {"formula": "SrMg2", "space_group": "P6_3/mmc", "share_of_atoms": 0.4, "formation_energy_eV_per_atom": -0.111, "structure_is_from": "the Materials Project"}, {"formula": "MgCu2", "space_group": "Fd-3m", "share_of_atoms": 0.2, "formation_energy_eV_per_atom": -0.126, "structure_is_from": "the Materials Project"}], "energy_above_that_mixture_meV_per_atom": 42}, "notes_on_the_results": {"notes": ["Another structure of this formula, one from Alexandria in space group Pnma, lies 17 meV per atom above the crystal.", "No lower state came from starting with parallel spins."]}, "run_times": {"relaxation_and_ground_state": ["The learned potential PET-MAD, first guess at the structure, which DFT may not use (6 atoms): 10 s on 4 vCPUs (AMD EPYC).", "r²SCAN single point, 5 runs (6 atoms): from 9 s (200 k-points, light settings) to 20 s (588 k-points) on 4 vCPUs (AMD EPYC), summing to 81 s.", "r²SCAN relaxation, 2 runs (6 atoms): 11 s (240 k-points, 6 steps) and 19 s (588 k-points, 5 steps) on 16 vCPUs (AMD EPYC).", "r²SCAN single point with band energies (6 atoms, 315 k-points, bands at 398 k-points): 9 s on 16 vCPUs (AMD EPYC).", "Together these used 16 vCPU-minutes."]}}